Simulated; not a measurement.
{"formula": "Cs3Ce2AcTe6", "space_group": "C2/m", "property": "relaxed structure and formation energy", "method": {"name": "r²SCAN+rVV10", "program": "dft", "known_error": "On compounds with a large volume per atom in our tests, it missed measured formation enthalpies by 0.06 eV per atom and volumes by 1.7% on average."}, "notes": ["A learned potential took the relaxation's first steps, and DFT finished it. No distortion of lower symmetry was looked for, except any that an order of spins or orbitals brings, so the crystal may be unstable against one.", "The values with spin–orbit coupling rest on a further run, with no atom moved and the spins started along c. All the others leave it out.", "The hull is built from a list of measured and predicted phases of these elements, in the same method. Most of those were relaxed by a learned potential and then loosely by DFT, which in a few left the potential's cell as it was.", "A label such as Cs1 counts that element's sites, in the structure's order.", "The formation energy is relative to bcc Cs, fcc Ce, fcc Ac and trigonal Te.", "Our list of phases has no other structure of this formula, so none was compared.", "r²SCAN leaves the 4f electron of trivalent Ce at the Fermi level, which can make an insulator a metal. A partly filled 4f shell has several states in r²SCAN, and a calculation can end in one that is up to 0.1 eV per atom above the lowest.", "Actinium has no stable isotope, so this crystal is radioactive.", "r²SCAN+rVV10 can choose the wrong magnetic order, or give one to a crystal that really has none.", "The moment on Ce is the spin alone, without the orbital moment, which opposes the spin and is usually larger."], "caution": "Some of these results are doubtful; see the notes after them.", "structure": {"cell": {"a": 8.226, "b": 14.247, "c": 9.275, "beta": 107.21}, "sites": [["Cs", "2a", 0, 0, 0], ["Cs", "4g", 0, 0.3361, 0], ["Ce", "4h", 0, 0.167, 0.5], ["Ac", "2d", 0, 0.5, 0.5], ["Te", "4i", 0.2231, 0, 0.6985], ["Te", "8j", 0.2382, 0.3285, 0.6998]], "relaxed_in": "r²SCAN+rVV10", "before_relaxation": {"source": "a calculated one from the Alexandria database", "space_group": "C2/m", "cell": {"a": 8.3, "b": 14.376, "c": 9.345, "beta": 107.23}, "sites": [["Cs", "2a", 0, 0, 0], ["Cs", "4g", 0, 0.3354, 0], ["Ce", "4h", 0, 0.1669, 0.5], ["Ac", "2d", 0, 0.5, 0.5], ["Te", "4i", 0.222, 0, 0.6959], ["Te", "8j", 0.2373, 0.3284, 0.6966]]}}, "values": {"formation_energy_eV_per_atom": -1.71, "energy_above_hull_meV_per_atom": 2, "cohesive_energy_eV_per_atom": 4.2, "band_gap_eV": 1.08, "gap_is_direct": true, "least_direct_gap_eV": 1.08, "density_g_per_cm3": 5.35, "volume_Å3_per_atom": 43.26, "magnetic_order": "antiferromagnetic", "kind_of_order_is_decided_in_this_method": true, "net_moment_μB_per_formula_unit": 0.0, "formation_energy_with_spin_orbit_eV_per_atom": -1.703, "band_gap_with_spin_orbit_eV": 1.01, "dimensions_of_bonding": 3, "is_polar": false, "nearest_neighbours_Å": {"Ce–Te": 3.23, "Ac–Te": 3.33, "Cs–Te": 3.77}, "neighbours": {"Cs1": "6 Te (2 at 3.77 and 4 at 3.85 Å) [CsTe₆ octahedron, angles 76 to 104°]", "Cs2": "6 Te (2 at 3.79, 2 at 3.83 and 2 at 3.85 Å) [CsTe₆ octahedron, angles 76 to 105°]", "Ce": "6 Te at 3.23 Å [CeTe₆ octahedron, angles 85 to 93°]", "Ac": "6 Te at 3.33 Å [AcTe₆ octahedron, angles 85 to 95°]", "Te1": "2 Ce at 3.23 Å, 1 Ac at 3.33 Å and 3 Cs (1 at 3.77 and 2 at 3.83 Å)", "Te2": "2 Ce at 3.23 Å, 1 Ac at 3.33 Å and 3 Cs (1 at 3.79 and 2 at 3.85 Å)"}, "lowest_mixture_of_other_formulas": [{"formula": "CsCeTe2", "space_group": "R-3m", "share_of_atoms": 0.667, "formation_energy_eV_per_atom": -1.679, "structure_is_by_analogy": true}, {"formula": "CsAcTe2", "space_group": "R-3m", "share_of_atoms": 0.333, "formation_energy_eV_per_atom": -1.78, "structure_is_by_analogy": true}], "energy_above_that_mixture_meV_per_atom": 2}, "notes_on_the_results": {"notes": ["The lowest orders that were compared lie within 1 meV per magnetic atom of each other, so in this method the crystal would order only below about 10 K, if at all, unless other pairs of spins couple more strongly.", "Through its 6 Te, Ce shares edges with 3 Ce and 3 Ac. Through its 6 Te, Ac shares edges with 6 Ce. That count leaves out Cs.", "The band gap is direct, at the zone-boundary point k = (0, 1, 0.5). The valence bands are as high at the zone-boundary point k = (0, 1, 0), to within 0.01 eV. Here k is in the reciprocal axes of the conventional cell.", "Beside the open 4f shell of trivalent Ce, the gap in r²SCAN+rVV10 usually opens at the 4f levels, and one of this size was typically a third of HSE06's in our tests."]}, "run_times": {"relaxation_and_ground_state": ["The learned potential PET-MAD, first guess at the structure, which DFT may not use (12 atoms): 9 s on 4 vCPUs (AMD EPYC).", "r²SCAN+rVV10 single point, 4 runs (12 atoms): from 78 s (3×3×3 k-mesh, spin-polarised) to 1.8 min (24 k-points, spin-polarised, light settings) on 4 vCPUs, summing to 6.3 min.", "r²SCAN+rVV10 single point, 12 runs (spin-polarised): from 12 s (12 atoms, 3×3×3 k-mesh, light settings) to 55 s (24 atoms, 12 k-points, light settings) on 16 vCPUs, summing to 6.5 min.", "r²SCAN+rVV10 relaxation, 3 runs (12 atoms, spin-polarised): from 4.4 min (84 k-points, 2 steps) to 5.8 min (36 k-points, 8 steps) on 16 vCPUs (Intel Xeon), summing to 15 min.", "r²SCAN+rVV10 single point with band energies, 3 runs (12 atoms, spin-polarised): from 51 s (16 k-points, bands at 10 k-points) to 4.0 min (84 k-points, bands at 79 k-points) on 16 vCPUs, summing to 6.0 min.", "r²SCAN+rVV10+SOC single point with band energies (12 atoms, 16 k-points, bands at 10 k-points): 10 min on 16 vCPUs (Intel Xeon).", "Together these used 10 vCPU-hours."]}}